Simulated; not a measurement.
{"material": "amorphous Hf₅₅Ti₄₅ oxide", "family": "amorphous high-κ oxides", "design": {"base": "Ti", "second": "Hf", "second_percent": 55, "third": null, "third_percent": 0, "fourth": null, "fourth_percent": 0, "nitrogen": 0}, "nominal_atomic_percent": {"Hf": 18.33, "O": 66.67, "Ti": 15.0}, "method": "One cell of this glass, which learned potentials quenched from the melt and DFT then relaxed. One cell's values scatter about the glass's. Springs kept the hot anions from pairing. So fast a quench leaves more disorder than a real glass has, and the composition may really crystallise or unmix. VASP then calculated the cells in r²SCAN+rVV10 at one k-point, without spin. A learned potential proposes how the ions follow a strain or a field, and directions in which it slides are pinned. That can leave one cell's modulus a fifth too high. The moduli are Voigt's averages, an upper bound. Neighbours are counted within 1.32 times the cation's usual distance to its three nearest anions, and their means are over the cations. The mean bond length averages each kind of bond's median. The formation energy is from the elements' crystals and molecules, with no correction. The electrons' responses are plain r²SCAN's. The spectrum is of independent electrons on a finer mesh, with the empty bands raised by HSE06's shift. Tauc's line is fitted where α is 30,000 to 200,000 per cm, and no gap is given where it ends well below the cells' lowest transitions. The index is at 633 nm, from ε∞ in a finite field, with that spectrum's dispersion.", "check_against_measurements": {"summary": "Against measurements on dense films and bulk glasses of oxides and oxynitrides, this method's mean error, and its root-mean-square error in a change, were: density 1% low and 5% (45 cases); Young's modulus 18% low and 21% (29 cases); index 1% high and 3% (34 cases); dielectric constant κ 3% low and 37% (76 cases); Tauc gap 13% low and 23% (31 cases, and 1 with no value). Over amorphous materials of all sorts, they were 1% high and 2% for 50 bond lengths, and 1% high and 13% for 53 coordination numbers. No formation energy or thermal conductivity was compared.", "properties": {"density": {"bar": "met", "least_change_taken_as_resolved": "12%"}, "Young's modulus": {"bar": "missed, with an error in a change of 21% (23% among films), against a bar of 11% and 64% for predicting no change", "least_change_taken_as_resolved": "26%"}, "refractive index": {"bar": "missed, with an error in a change of 4.1% among films, against a bar of 3.5% and 19% for predicting no change", "least_change_taken_as_resolved": "7%"}, "dielectric constant κ": {"bar": "missed, with an error in a change of 37% (45% among films), against a bar of 15% and 90% for predicting no change", "least_change_taken_as_resolved": "57%"}, "Tauc gap": {"bar": "missed, with an error in a change of 23%, against a bar of 9% and 39% for predicting no change", "least_change_taken_as_resolved": "26%"}, "mean bond length": {"bar": "missed, with an error in a change of 2.7% among films, against a bar of 2% and 22% for predicting no change", "least_change_taken_as_resolved": "4%"}, "mean coordination number": {"bar": "missed, with an error in a change of 13% (15% among films), against a bar of 10% and 69% for predicting no change", "least_change_taken_as_resolved": "17%"}}}, "atoms_in_the_cell": {"Hf": 19, "O": 68, "Ti": 15}, "density_g_per_cm3": 7.227, "youngs_modulus_gpa": 109.856, "mean_coordination": 5.971, "mean_bond_length_angstrom": 2.025, "formation_energy_ev_per_atom": -3.532, "static_dielectric_constant": 25.854, "refractive_index": 2.241, "tauc_gap_ev": 4.135, "bulk_modulus_gpa": 105.414, "shear_modulus_gpa": 41.414, "electronic_dielectric_constant": 4.802, "hse06_gap_between_levels_at_gamma_ev": 4.049, "failures": [], "structure_from_the_learned_potential": {"cubic_cell_side_angstrom": 10.616, "positions_angstrom": {"Hf": [[5.242, 5.758, 8.981], [10.572, 7.667, 2.168], [8.18, 1.6, 4.613], [7.763, 8.914, 3.186], [5.836, 2.239, 9.542], [1.243, 1.486, 4.238], [3.801, 8.41, 3.5], [5.709, 3.177, 6.559], [8.647, 5.538, 10.061], [9.161, 6.536, 6.581], [7.947, 9.44, 7.445], [10.459, 8.285, 9.629], [4.976, 0.852, 3.666], [6.114, 6.544, 5.222], [0.374, 0.27, 7.492], [2.042, 5.384, 9.943], [7.795, 10.476, 10.469], [8.37, 2.707, 1.353], [0.618, 8.555, 5.134]], "O": [[10.428, 2.769, 1.281], [2.087, 3.75, 0.768], [7.101, 0.198, 3.568], [7.928, 2.926, 6.107], [1.762, 3.6, 8.808], [4.536, 7.708, 9.615], [4.096, 6.867, 4.713], [1.774, 8.309, 3.377], [6.93, 1.58, 0.53], [4.048, 10.046, 4.86], [3.581, 3.223, 6.403], [2.84, 9.83, 0.0], [4.888, 1.485, 7.758], [1.658, 7.388, 10.005], [9.576, 6.835, 8.569], [9.388, 9.966, 9.076], [7.218, 5.654, 8.657], [9.495, 7.185, 0.455], [5.879, 1.629, 5.293], [2.212, 1.098, 7.576], [10.011, 4.509, 3.623], [5.227, 4.482, 5.078], [8.833, 3.245, 9.841], [4.568, 7.417, 1.85], [6.231, 9.939, 6.632], [5.091, 6.377, 7.004], [0.227, 9.268, 0.904], [4.706, 3.859, 8.521], [3.823, 9.393, 7.796], [7.707, 3.039, 3.233], [0.997, 10.546, 5.552], [8.721, 6.965, 2.907], [7.903, 5.528, 5.165], [3.393, 2.014, 4.288], [1.688, 0.75, 2.37], [6.451, 6.451, 0.272], [4.105, 4.425, 2.626], [9.79, 9.045, 3.627], [0.694, 2.751, 5.697], [9.828, 8.745, 6.685], [2.158, 7.871, 6.257], [4.468, 9.977, 2.31], [5.504, 10.312, 10.413], [7.385, 0.841, 8.688], [10.538, 6.658, 5.132], [0.046, 4.888, 10.144], [1.718, 3.568, 3.487], [2.261, 5.112, 5.433], [1.044, 6.003, 1.89], [9.114, 0.657, 1.14], [8.402, 4.757, 1.373], [6.953, 3.225, 8.199], [10.052, 4.735, 6.799], [7.467, 7.688, 6.46], [9.926, 1.408, 3.758], [6.39, 5.735, 3.103], [0.899, 1.222, 10.185], [8.872, 0.587, 6.565], [4.482, 1.824, 1.941], [10.263, 2.073, 8.184], [6.17, 8.228, 4.073], [7.269, 9.041, 1.287], [7.159, 8.698, 9.307], [3.911, 5.366, 0.12], [2.963, 5.977, 8.222], [3.848, 1.95, 10.158], [1.232, 9.347, 8.486], [5.699, 3.782, 0.423]], "Ti": [[5.255, 5.771, 1.693], [4.6, 10.517, 6.689], [8.248, 5.204, 3.288], [3.17, 6.444, 6.427], [3.492, 3.88, 4.507], [0.186, 2.964, 9.829], [8.45, 2.198, 7.759], [3.1, 2.553, 8.045], [2.878, 8.715, 9.221], [3.953, 3.402, 1.029], [0.405, 0.542, 1.137], [5.959, 8.24, 0.009], [4.083, 0.316, 0.707], [0.41, 4.48, 5.326], [0.754, 4.237, 2.137]]}}, "structure_relaxed_by_dft": {"cubic_cell_side_angstrom": 10.609, "positions_angstrom": {"Hf": [[5.253, 5.748, 8.971], [10.571, 7.665, 2.181], [8.167, 1.59, 4.621], [7.748, 8.894, 3.176], [5.837, 2.231, 9.532], [1.247, 1.473, 4.246], [3.791, 8.396, 3.494], [5.709, 3.18, 6.551], [8.662, 5.542, 10.068], [9.114, 6.518, 6.619], [7.944, 9.456, 7.431], [10.468, 8.289, 9.627], [4.985, 0.837, 3.641], [6.096, 6.547, 5.222], [0.362, 0.269, 7.495], [2.044, 5.389, 9.944], [7.805, 10.479, 10.458], [8.375, 2.702, 1.367], [0.597, 8.541, 5.152]], "O": [[10.429, 2.771, 1.276], [2.087, 3.752, 0.776], [7.1, 0.189, 3.565], [7.898, 2.932, 6.102], [1.769, 3.6, 8.814], [4.551, 7.7, 9.593], [4.08, 6.867, 4.722], [1.755, 8.288, 3.394], [6.949, 1.592, 0.518], [4.051, 10.038, 4.84], [3.567, 3.199, 6.385], [2.846, 9.812, 10.568], [4.895, 1.491, 7.742], [1.664, 7.386, 10.004], [9.611, 6.817, 8.579], [9.395, 9.975, 9.069], [7.247, 5.679, 8.626], [9.49, 7.187, 0.459], [5.869, 1.647, 5.262], [2.207, 1.091, 7.584], [10.004, 4.495, 3.644], [5.2, 4.5, 5.091], [8.834, 3.251, 9.843], [4.528, 7.374, 1.862], [6.246, 9.973, 6.584], [5.089, 6.389, 7.013], [0.245, 9.258, 0.908], [4.706, 3.855, 8.488], [3.846, 9.39, 7.764], [7.706, 3.043, 3.242], [0.991, 10.531, 5.558], [8.711, 6.959, 2.91], [7.876, 5.516, 5.174], [3.388, 1.995, 4.264], [1.694, 0.743, 2.374], [6.449, 6.451, 0.261], [4.112, 4.4, 2.627], [9.774, 9.034, 3.641], [0.708, 2.747, 5.703], [9.812, 8.753, 6.7], [2.142, 7.862, 6.28], [4.456, 9.958, 2.286], [5.511, 10.322, 10.398], [7.393, 0.854, 8.669], [10.502, 6.641, 5.177], [0.055, 4.88, 10.16], [1.724, 3.561, 3.482], [2.239, 5.112, 5.434], [1.046, 5.999, 1.89], [9.109, 0.653, 1.157], [8.413, 4.754, 1.383], [6.949, 3.237, 8.21], [9.988, 4.695, 6.814], [7.457, 7.71, 6.427], [9.921, 1.416, 3.755], [6.385, 5.723, 3.101], [0.89, 1.217, 10.183], [8.882, 0.607, 6.547], [4.49, 1.809, 1.916], [10.259, 2.077, 8.183], [6.137, 8.217, 4.039], [7.26, 9.043, 1.274], [7.176, 8.712, 9.282], [3.913, 5.355, 0.114], [2.96, 5.983, 8.227], [3.843, 1.962, 10.135], [1.238, 9.337, 8.468], [5.698, 3.787, 0.41]], "Ti": [[5.242, 5.745, 1.694], [4.606, 10.527, 6.66], [8.228, 5.194, 3.297], [3.161, 6.438, 6.427], [3.471, 3.859, 4.519], [0.189, 2.96, 9.824], [8.447, 2.23, 7.756], [3.096, 2.546, 8.042], [2.88, 8.694, 9.173], [3.947, 3.392, 1.021], [0.405, 0.532, 1.148], [5.977, 8.235, 10.587], [4.071, 0.306, 0.691], [0.38, 4.476, 5.351], [0.75, 4.233, 2.146]]}}, "run_times": ["melt and quench on the learned potential PET-MAD-S 1.6, 6 runs (99 to 102 atoms): 3,570 to 4,562 s each on 4 vCPUs (Intel Xeon).", "r²SCAN+rVV10 relaxation in VASP, 6 runs (99 to 102 atoms): 317 to 2,725 s each on 16 vCPUs (AMD EPYC, Intel Xeon).", "r²SCAN response to a field in VASP, 4 runs (99 to 102 atoms): 987 to 2,103 s each on 16 vCPUs (AMD EPYC, Intel Xeon).", "r²SCAN+rVV10 force constants in VASP, 4 runs (99 to 102 atoms): 640 to 1,059 s each on 16 vCPUs (AMD EPYC, Intel Xeon).", "r²SCAN+rVV10 elastic constants in VASP, 6 runs (99 to 102 atoms): 1,147 to 4,251 s each on 16 vCPUs (AMD EPYC, Intel Xeon).", "HSE06 levels in VASP, 4 runs (99 to 102 atoms): 198 to 263 s each on 16 vCPUs (AMD EPYC, Intel Xeon).", "r²SCAN optical spectrum in VASP, 4 runs (99 to 102 atoms): 755 to 1,145 s each on 16 vCPUs (AMD EPYC, Intel Xeon)."]}